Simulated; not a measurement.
{"formula": "CaY2Ag2Al7", "space_group": "R-3m", "property": "relaxed structure and formation energy", "method": {"name": "r²SCAN", "program": "dft", "known_error": "On alloys and other crystals with few anions or none in our tests, it missed measured formation enthalpies by 0.05 eV per atom and volumes by 1.5% on average. Its competing phases and elements may have used any of our builds. Put on one zero, their energies agreed within 0.13 meV per atom in nine of ten, but about one magnetic run in fifty ended in another state."}, "notes": ["A learned potential took the relaxation's first steps, and DFT finished it. No distortion of lower symmetry was looked for, except any that an order of spins or orbitals brings, so the crystal may be unstable against one.", "The hull is built from a list of measured and predicted phases of these elements, in the same method. Most of those were relaxed by a learned potential and then loosely by DFT, which in a few left the potential's cell as it was.", "In our tests the cohesive energies of 22 transition metals missed by 0.4 eV per atom on average, and a compound carries its elements' errors in proportion.", "The states at the Fermi level are averaged over about 0.1 eV.", "A label such as Al1 counts that element's sites, in the structure's order.", "The formation energy is relative to fcc Ca, hcp Y (ferromagnetic in r²SCAN, unlike the real metal; the moments lower that metal by about 40 meV per Y atom), fcc Ag and fcc Al.", "Our list of phases has no other structure of this formula, so none was compared."], "values": {"formation_energy_eV_per_atom": -0.466, "energy_above_hull_meV_per_atom": 0, "cohesive_energy_eV_per_atom": 3.9, "band_gap_eV": 0.0, "states_at_fermi_level_per_eV_per_atom": 0.39, "unenhanced_sommerfeld_coefficient_mJ_per_K2_per_mol_of_atoms": 0.91, "density_g_per_cm3": 4.39, "volume_Å3_per_atom": 19.64, "magnetic_order": "none", "dimensions_of_bonding": 3, "is_polar": false, "nearest_neighbours_Å": {"Ag–Al": 2.7, "Al–Al": 2.72, "Y–Al": 3.19, "Ca–Ag": 3.21}, "neighbours": {"Ca": "6 Ag at 3.21 Å, 12 Al at 3.55 Å and 2 Y at 3.77 Å", "Y": "12 Al (6 at 3.19, 3 at 3.22 and 3 at 3.27 Å), 3 Y at 3.45 Å and 1 Ca at 3.77 Å", "Ag": "6 Al (3 at 2.70 and 3 at 2.75 Å), 3 Ca at 3.21 Å and 3 Ag at 3.22 Å", "Al1": "6 Al at 2.74 Å and 6 Y at 3.27 Å [icosahedron]", "Al2": "2 Ag at 2.70 and 2.75 Å, 5 Al (2 at 2.72, 1 at 2.74 and 2 at 2.85 Å), 3 Y (2 at 3.19 and 1 at 3.22 Å) and 2 Ca at 3.55 Å [icosahedron]"}, "lowest_mixture_of_other_formulas": [{"formula": "Y3Ag2Al7", "space_group": "R-3m", "share_of_atoms": 0.667, "formation_energy_eV_per_atom": -0.5, "structure_is_by_analogy": true}, {"formula": "Ca3Ag2Al7", "space_group": "R-3m", "share_of_atoms": 0.333, "formation_energy_eV_per_atom": -0.338, "structure_is_from": "the Materials Project"}], "energy_above_that_mixture_meV_per_atom": -20}, "structure": {"cell": {"a": 5.566, "c": 26.355}, "sites": [["Ca", "3a", 0, 0, 0], ["Y", "6c", 0, 0, 0.1429], ["Ag", "6c", 0, 0, 0.3356], ["Al", "3b", 0, 0, 0.5], ["Al", "18h", 0.1628, 0.8372, 0.2498]], "relaxed_in": "r²SCAN", "before_relaxation": {"source": "a calculated one from the Open Quantum Materials Database", "space_group": "R-3m", "cell": {"a": 5.589, "c": 26.466}, "sites": [["Ca", "3a", 0, 0, 0], ["Y", "6c", 0, 0, 0.1428], ["Ag", "6c", 0, 0, 0.3356], ["Al", "3b", 0, 0, 0.5], ["Al", "18h", 0.1626, 0.8374, 0.2494]]}}, "notes_on_the_results": {"notes": ["The relaxed crystal is itself among the listed phases, one from OQMD.", "No lower state came from starting with parallel or opposed spins."]}, "run_times": {"relaxation_and_ground_state": ["The learned potential PET-MAD, first guess at the structure, which DFT may not use (12 atoms): 13 s on 4 vCPUs (Intel Xeon).", "r²SCAN single point, 8 runs (12 atoms): from 8 s (196 k-points, light settings) to 24 s (196 k-points, spin-polarised, light settings) on 4 vCPUs (AMD EPYC), summing to 1.9 min.", "r²SCAN single point, 4 runs (24 atoms, spin-polarised, light settings): from 12 s (98 k-points) to 21 s (100 k-points) on 16 vCPUs (AMD EPYC), summing to 62 s.", "r²SCAN relaxation, 2 runs (12 atoms): 9 s (196 k-points, 5 steps) and 9 s (392 k-points, 3 steps) on 16 vCPUs (AMD EPYC).", "r²SCAN single point with band energies (12 atoms, 196 k-points, bands at 98 k-points): 8 s on 16 vCPUs (AMD EPYC).", "Together these used 32 vCPU-minutes."]}}